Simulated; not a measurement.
{"formula": "Mg2HgZnSe4", "space_group": "I-42m", "property": "Seebeck coefficient against doping and temperature", "of": {"carriers": "electrons"}, "method": {"name": "Boltzmann equation at a constant relaxation time, on r²SCAN's bands with spin–orbit coupling and without rVV10", "program": "The DFT code and BoltzTraP2 26.3.1"}, "notes": ["BoltzTraP2 interpolated the bands from 95 k-points that symmetry leaves distinct, and misses further points near the edges by about 2 meV.", "Each mass is that of one parabolic band with as many electrons and the same conductivity or Seebeck coefficient.", "The values without an axis are for grains of all orientations side by side.", "While one sign of carrier conducts, the coefficient depends on how the relaxation time changes with energy, and not on its length. The second set of values has scattering in proportion to the density of states, which in doped crystals missed measurements by more, nearly always falling short, and sometimes had the wrong sign.", "The highest power factor is sought among the dopings of 10¹⁷ to 10²¹ per cm³ that give the coefficient the carriers' own sign, and leave the Fermi level within 0.5 eV of the gap.", "Doping only moves the Fermi level in the static crystal's bands, which is crude at 10²¹ per cm³. Phonon drag and polarons are left out, and whether the crystal can be so doped or so heated isn't calculated.", "The remaining notes are on the crystal's structure and ground state.", "The gap in r²SCAN+rVV10 is typically 20 to 30% too narrow, by our tests.", "With spin–orbit coupling a gap in r²SCAN+rVV10 is usually too narrow, so it needn't be nearer the real one than the gap without."], "caution": "Some of these results are doubtful; see the notes after them.", "structure": {"cell": {"a": 5.936, "c": 11.681}, "sites": [["Mg", "4d", 0, 0.5, 0.25], ["Hg", "2a", 0, 0, 0], ["Zn", "2b", 0, 0, 0.5], ["Se", "8i", 0.2338, 0.2338, 0.3747]], "relaxed_in": "r²SCAN+rVV10", "starting_structure": "a calculated one from the Alexandria database"}, "values": {"net_doping_per_cm3": [1e+18, 1e+19, 1e+20, 1e+21], "seebeck_coefficient_microvolt_per_K": {"300 K": [-259, -98, -27, null], "600 K": [-350, -168, -53, null], "900 K": [-407, -218, -81, null]}, "seebeck_coefficient_with_scattering_by_density_of_states_microvolt_per_K": {"300 K": [-208, -61, -7, null], "600 K": [-293, -116, -15, null], "900 K": [-345, -158, -26, null]}, "seebeck_coefficient_by_axis_microvolt_per_K": {"a": {"300 K": [-259, -98, -27, null], "600 K": [-350, -168, -54, null], "900 K": [-408, -219, -82, null]}, "c": {"300 K": [-259, -97, -26, null], "600 K": [-350, -167, -52, null], "900 K": [-406, -217, -78, null]}}, "conductivity_over_relaxation_time_1e18_per_ohm_m_s": {"300 K": [0.17, 1.6, 11, null], "600 K": [0.16, 1.5, 11, null], "900 K": [0.14, 1.4, 11, null]}, "conductivity_over_relaxation_time_by_axis_1e18_per_ohm_m_s": {"a": {"300 K": [0.18, 1.7, 12, null], "600 K": [0.17, 1.6, 12, null], "900 K": [0.15, 1.5, 12, null]}, "c": {"300 K": [0.14, 1.4, 9.5, null], "600 K": [0.13, 1.3, 9.3, null], "900 K": [0.12, 1.2, 8.9, null]}}, "undoped_seebeck_coefficient_microvolt_per_K": {"900 K": -628}, "undoped_seebeck_coefficient_with_scattering_by_density_of_states_microvolt_per_K": {"900 K": -856}, "undoped_seebeck_coefficient_by_axis_microvolt_per_K": {"a": {"900 K": -632}, "c": {"900 K": -619}}, "undoped_conductivity_over_relaxation_time_1e18_per_ohm_m_s": {"900 K": 0.00039}, "undoped_conductivity_over_relaxation_time_by_axis_1e18_per_ohm_m_s": {"a": {"900 K": 0.00041}, "c": {"900 K": 0.00033}}, "undoped_carriers_of_each_sign_per_cm3": {"900 K": 2300000000000000.0}, "fermi_level_above_the_conduction_band_bottom_eV": {"300 K": [-0.01, 0.1, 0.39, null], "600 K": [-0.08, 0.07, 0.38, null], "900 K": [-0.17, 0.03, 0.37, null]}, "conductivity_mass_in_electron_masses": {"300 K": [0.17, 0.18, 0.25, null], "600 K": [0.18, 0.19, 0.26, null], "900 K": [0.2, 0.2, 0.26, null]}, "seebeck_mass_in_electron_masses": {"300 K": [0.16, 0.16, 0.19, null], "600 K": [0.16, 0.17, 0.19, null], "900 K": [0.17, 0.17, 0.2, null]}, "highest_power_factor_over_relaxation_time_1e10_W_per_m_K2_s": {"300 K": 1.6, "600 K": 4.3, "900 K": 7.7}, "doping_at_that_power_factor_per_cm3": {"300 K": 5e+18, "600 K": 2e+19, "900 K": 3e+19}, "seebeck_coefficient_at_that_power_factor_microvolt_per_K": {"300 K": -136, "600 K": -135, "900 K": -136}, "gap_of_these_bands_eV": 1.55}, "ground_state": {"method": "r²SCAN+rVV10", "program": "dft", "energy_above_hull_meV_per_atom": 29, "magnetic_order": "none"}, "notes_on_the_results": {"notes": ["The bands have a gap of 1.55 eV, against a gap of 1.66 eV without spin–orbit coupling.", "Within 0.3 eV of their bottom, the conduction bands have minima at Γ (one valley).", "The undoped values hang on the gap, and the coefficient above all on the assumption that electrons and holes have the same relaxation time. At 900 K they hold only for a perfect crystal, since a real one's defects can outnumber so few carriers. At 900 K the coefficient can be tens of μV/K off, since the sums count no state over 18 kT from the Fermi level. At 300 and 600 K the gap is too wide for the sums to give them.", "A null Seebeck coefficient at one doping is where the Fermi level would lie over 0.5 eV beyond the gap, which wasn't calculated."], "on_the_method": {"known_error": "In our only tests with gaps over 1 eV in r²SCAN, on three oxides and TiCoSb, whose gaps reach 2.2 eV, it fell short of all 14 measured coefficients, typically by a third."}}, "run_times": {"this_property": ["r²SCAN single point, 2 runs (8 atoms): 8 s (75 k-points) and 9 s (200 k-points) on 4 vCPUs (Intel Xeon 6975P-C).", "r²SCAN single point with band energies, 2 runs (8 atoms, 75 k-points): 9 s (bands at 3 k-points) and 15 s (bands at 49 k-points) on 4 vCPUs (Intel Xeon 6975P-C).", "r²SCAN+SOC single point with band energies, 4 runs (8 atoms, 75 k-points): from 12 s (bands at 12 k-points) to 29 s (bands at 68 k-points) on 16 vCPUs (AMD EPYC), summing to 70 s.", "BoltzTraP2, band interpolation and Boltzmann transport (8 atoms, 14 bands, 95 irreducible k-points): 11 s on 4 vCPUs (Intel Xeon).", "BoltzTraP2, band interpolation and search for valleys (8 atoms, 14 bands, 95 irreducible k-points): 8 s on 4 vCPUs (Intel Xeon).", "Together these used 23 vCPU-minutes."]}}